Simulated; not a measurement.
{"formula": "NaHSO4", "space_group": "P2_1/c", "property": "refractive index and optical absorption", "method": {"name": "r²SCAN by independent particles, moved to HSE06's gap, without excitons, local fields, phonons or spin–orbit coupling", "program": "dft", "known_error": "In our tests on 54 crystals with direct gaps over 1.2 eV, it missed the refractive index measured below the gap by 3% on average, while Abbe numbers were about a quarter too high, and absorption near the edge was often only half the measured."}, "notes": ["The onsets share the error of HSE06's gap. In our tests on 19 crystals other than halides to which it gave over 6 eV, HSE06 missed the measured gap, mostly an edge of absorption, by 0.65 eV on average, and was usually too narrow.", "The remaining notes are on the crystal's structure and ground state.", "The gap in r²SCAN is typically 20 to 30% too narrow, by our tests."], "structure": {"cell": {"a": 5.128, "b": 7.522, "c": 9.292, "beta": 113.06}, "sites": [["Na", "4e", 0.0132, 0.0059, 0.2968], ["H", "4e", 0.3885, 0.542, 0.6256], ["S", "4e", 0.4038, 0.2244, 0.0628], ["O", "4e", 0.2291, 0.1237, 0.5607], ["O", "4e", 0.2831, 0.067, 0.1323], ["O", "4e", 0.2983, 0.7447, 0.3349], ["O", "4e", 0.3641, 0.1698, 0.9038]], "relaxed_in": "r²SCAN", "starting_structure": "a calculated one from the Materials Project"}, "values": {"refractive_index_at_long_wavelengths": 1.51, "electronic_permittivity": 2.29, "refractive_index_at_589_nm": 1.52, "refractive_index_at_589_nm_by_polarisation": {"nearly perpendicular to the ab plane": 1.51, "along b": 1.52, "at 8° from a": 1.53}, "birefringence_at_long_wavelengths": 0.014, "birefringence_at_589_nm": 0.014, "abbe_number": 86, "onset_of_direct_absorption_at_1_per_μm_eV": 8.78, "onset_above_band_gap_eV": 1.13, "onset_of_direct_absorption_at_10_per_μm_eV": 9.68, "direct_absorption_at_589_nm_per_μm": 0, "efficiency_of_an_ideal_solar_cell_0.5_μm_thick_by_direct_absorption_percent": 0.0}, "measured": ["Measured on NaHSO4 (triclinic, P-1): refractive index 1.459 (at 589 nm, single value)."], "ground_state": {"method": "r²SCAN", "program": "dft", "energy_above_hull_meV_per_atom": 0, "magnetic_order": "none"}, "notes_on_the_results": {"notes": ["Every transition is moved up by 1.19 eV, which makes the least direct gap 7.66 eV, as in HSE06. That is also its band gap, to within 0.02 eV.", "The transition across r²SCAN's least direct gap, at Γ, is forbidden or nearly so: its Kane energy 2|p|²/m is under 0.01 eV. The first transition at that point whose mean Kane energy is 1 eV or more lies 1.59 eV higher.", "Direct absorption that is under 1 per μm, but can still matter in a thick piece, begins at the least direct gap of 7.66 eV.", "Some polarisation reaches 1 per μm at 8.72 eV, and at 8.99 eV all of them do, a spread of 0.27 eV. The first polarisation lies along b and the last at 3° from c, 90° apart.", "Up to 15 eV, the mean ε₂, smoothed, has peaks of 3.4 at 11.4 eV and 2.3 at 13.3 eV."]}, "run_times": {"this_property": ["HSE06 single point with band energies (28 atoms, 16 k-points, bands at 5 k-points): 22 s on 16 vCPUs (AMD EPYC).", "r²SCAN single point with independent-particle optics, 2 runs (28 atoms, 54 k-points): 48 s (1 k-point for the optics, 53 empty bands) and 20 min (80 empty bands) on 4 vCPUs (Intel Xeon).", "Together these used 89 vCPU-minutes."]}}